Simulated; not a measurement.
{"formula": "Ba4GeSiS8", "space_group": "Pmc2_1", "property": "electric field gradients and quadrupole couplings", "method": {"name": "r²SCAN+rVV10", "program": "dft", "known_error": "In our tests on 74 crystals, 83 quadrupole couplings of various elements lay typically 10% from the measured ones, and within 25% four times in five, though small ones can be far off."}, "notes": ["The gradients are for atoms at rest. Vzz is the tensor's principal value of largest size. A coupling is the size of eQVzz/h, for the isotope's tabulated quadrupole moment Q (Stone, IAEA, INDC(NDS)-0833, 2021). A site's number counts its element's sites in the structure's order.", "The remaining notes are on the crystal's structure and ground state.", "The gap in r²SCAN+rVV10 is typically 20 to 30% too narrow, by our tests."], "caution": "Some of these results are doubtful; see the notes after them.", "values": {"sites": {"Ba1": {"Vzz_1e21_V_per_m2": -8.08, "asymmetry": 0.26, "isotope": "137Ba", "quadrupole_coupling_size_MHz": 46.1, "highest_NQR_line_MHz": 23.3}, "Ba2": {"Vzz_1e21_V_per_m2": 6.09, "asymmetry": 0.16, "isotope": "137Ba", "quadrupole_coupling_size_MHz": 34.7, "highest_NQR_line_MHz": 17.4}, "Ba3": {"Vzz_1e21_V_per_m2": 4.82, "asymmetry": 0.25, "isotope": "137Ba", "quadrupole_coupling_size_MHz": 27.5, "highest_NQR_line_MHz": 13.9}, "Ba4": {"Vzz_1e21_V_per_m2": -8.2, "asymmetry": 0.29, "isotope": "137Ba", "quadrupole_coupling_size_MHz": 46.8, "highest_NQR_line_MHz": 23.7}, "Ge": {"Vzz_1e21_V_per_m2": 2.43, "asymmetry": 0.08, "isotope": "73Ge", "quadrupole_coupling_size_MHz": 11.5, "highest_NQR_line_MHz": 1.92}, "Si": {"Vzz_1e21_V_per_m2": 0.3, "asymmetry": 0.87}, "S1": {"Vzz_1e21_V_per_m2": 12.7, "asymmetry": 0.06, "Vzz_axis": "towards a neighbouring Ge", "isotope": "33S", "quadrupole_coupling_size_MHz": 21.2, "highest_NQR_line_MHz": 10.6}, "S2": {"Vzz_1e21_V_per_m2": 14.0, "asymmetry": 0.06, "Vzz_axis": "towards a neighbouring Ge", "isotope": "33S", "quadrupole_coupling_size_MHz": 23.4, "highest_NQR_line_MHz": 11.7}, "S3": {"Vzz_1e21_V_per_m2": 9.71, "asymmetry": 0.03, "Vzz_axis": "towards a neighbouring Si", "isotope": "33S", "quadrupole_coupling_size_MHz": 16.3, "highest_NQR_line_MHz": 8.15}, "S4": {"Vzz_1e21_V_per_m2": 9.38, "asymmetry": 0.11, "Vzz_axis": "towards a neighbouring Si", "isotope": "33S", "quadrupole_coupling_size_MHz": 15.7, "highest_NQR_line_MHz": 7.89}, "S5": {"Vzz_1e21_V_per_m2": 8.59, "asymmetry": 0.06, "Vzz_axis": "towards a neighbouring Si", "isotope": "33S", "quadrupole_coupling_size_MHz": 14.4, "highest_NQR_line_MHz": 7.21}, "S6": {"Vzz_1e21_V_per_m2": 12.8, "asymmetry": 0.04, "Vzz_axis": "towards a neighbouring Ge", "isotope": "33S", "quadrupole_coupling_size_MHz": 21.4, "highest_NQR_line_MHz": 10.7}}}, "structure": {"cell": {"a": 6.797, "b": 12.151, "c": 8.944}, "sites": [["Ba", "2a", 0, 0.0796, 0], ["Ba", "2a", 0, 0.3285, 0.3545], ["Ba", "2b", 0.5, 0.1569, 0.6138], ["Ba", "2b", 0.5, 0.4207, 0.9607], ["Ge", "2a", 0, 0.3256, 0.7518], ["Si", "2b", 0.5, 0.1742, 0.2118], ["S", "2a", 0, 0.1539, 0.6685], ["S", "2a", 0, 0.3478, 0.9954], ["S", "2b", 0.5, 0.1542, 0.9765], ["S", "2b", 0.5, 0.3389, 0.2894], ["S", "4c", 0.2469, 0.1003, 0.3036], ["S", "4c", 0.2659, 0.3944, 0.6524]], "relaxed_in": "r²SCAN+rVV10", "starting_structure": "a calculated one from the Materials Project"}, "ground_state": {"method": "r²SCAN+rVV10", "program": "dft", "energy_above_hull_meV_per_atom": 10, "magnetic_order": "none"}, "notes_on_the_results": {"notes": ["By Löwdin's projections, S1's p orbital along the axis of Vzz holds 1.34 electrons, and the two across it 1.69 each on average; S2's p orbital along the axis of Vzz holds 1.31 electrons, and the two across it 1.70 each on average; S6's p orbital along the axis of Vzz holds 1.32 electrons, and the two across it 1.69 each on average. These counts move charge from anions to cations, so they compare only between sites with like neighbours, and to about 0.03 electron. In our tests such counts followed large changes of a gradient, but not always those of about 10%.", "Where the asymmetry is near 1, Vzz's sign and axis say little."]}, "run_times": {"this_property": ["r²SCAN+rVV10 single point with electric field gradients (28 atoms, 48 k-points): 29 s on 16 vCPUs (AMD EPYC).", "r²SCAN+rVV10 single point (28 atoms, 48 k-points): 36 s on 16 vCPUs (AMD EPYC).", "Together these used 17 vCPU-minutes."]}}